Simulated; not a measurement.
{"formula": "CdGaPS", "space_group": "R3m", "property": "point defect", "of": {"defect": "Cd vacancy"}, "method": {"name": "r²SCAN supercell at one k-point, searched from several starting structures in PBEsol, corrected for its size, and set against HSE06's band edges", "program": "VASP 6.6.1, with our DFT code for the band edges and the permittivity, and pydefect 0.10.1 for the correction", "known_error": "This sort of defect wasn't checked systematically, but donors' levels deeper than 0.1 eV were 0.4 eV from measured ones on average, and anion vacancies' 0.6 eV, and localised holes were up to 0.8 eV too deep; formation energies were 0.5 eV off for Schottky and Frenkel pairs, nearly all in halides, and a like calculation of neutral oxygen vacancies was 0.8 eV off."}, "notes": ["Charges from +4 to −2 were calculated, in a supercell of 48 atoms whose images lie 10.6 Å apart. There, at one mean-value k-point, away from Γ, VASP relaxed 29 defect structures with PBEsol, and then, with r²SCAN, the best at each charge that the defect held. A relaxation stops, often at its first step in the second functional, once it is predicted to gain under 4 meV more in the first or 8 meV in the second, and that gain is counted. One that runs out of steps may have up to 50 meV left. The size correction (after Kumagai and Oba) uses a static permittivity of 10.5 to 10.6 by axis.", "At a charge of 0 or above, the vacancy's holes can bond the anions around it in many ways. So further starting structures brought those anions together, or moved one towards the empty site. The most promising new structures, if any, were also relaxed in r²SCAN, and count where it finds them clearly lower. A still lower one isn't ruled out.", "The remaining notes are on the crystal's structure and ground state.", "The gap in r²SCAN is typically 20 to 30% too narrow, by our tests."], "caution": "Some of these results are doubtful; see the notes after them.", "values": {"host_band_gap_eV": 2.13, "stable_charges": [1, -1, -2], "further_charges_may_be_stable": true, "transition_levels": [{"charges": "+1/-1", "above_valence_band_eV": null, "below_conduction_band_eV": null}, {"charges": "-1/-2", "above_valence_band_eV": 1.15, "below_conduction_band_eV": 0.98, "kind": "hole localised at the defect"}], "formation_energy_with_fermi_level_at_valence_band_top_eV": {"+4": 3.12, "+3": 2.78, "+2": 2.36, "+1": 2.33, "0": 2.59, "-1": 2.68, "-2": 3.83}, "formation_energy_with_fermi_level_in_mid_gap_eV": 1.61, "growth_for_these_energies": {"favours_the_defect": "most", "chemical_potentials_from_elements_at_0_K_eV": {"Cd": -0.89}, "in_equilibrium_with": ["the phases into which the crystal would decompose, in its place", "elemental P", "solid CdS from the Materials Project", "solid GaP from the Materials Project", "solid CdGa₂S₄ from the Materials Project"]}, "opposite_growth": {"chemical_potentials_from_elements_at_0_K_eV": {"Cd": 0.0}, "in_equilibrium_with": ["the phases into which the crystal would decompose, in its place", "elemental Cd"], "adds_to_formation_energy_eV": 0.89}, "unpaired_electrons": {"+1": 1, "-1": 1, "-2": 0}, "capture_of_a_carrier": {"charge_before": -1, "captures": "electron", "zero_phonon_line_eV": 0.98, "relaxation_energy_eV": 0.55, "mean_phonon_energy_meV": 23, "huang_rhys_factor": 24.0, "classical_barrier_to_nonradiative_capture_eV": 0.08, "emission_peak_if_radiative_eV": 0.43, "emission_width_at_300_K_eV": 0.41}}, "structure": {"cell": {"a": 3.949, "c": 19.997}, "sites": [["Cd", "3a", 0, 0, 0], ["Ga", "3a", 0, 0, 0.4949], ["P", "3a", 0, 0, 0.1261], ["S", "3a", 0, 0, 0.6112]], "relaxed_in": "r²SCAN", "starting_structure": "a calculated one, made by putting other elements into a structure from the Materials Project or the Crystallography Open Database and relaxing it with the learned potential PET-OMat"}, "ground_state": {"method": "r²SCAN", "program": "our DFT code", "energy_above_hull_meV_per_atom": 39, "magnetic_order": "none"}, "notes_on_the_results": {"notes": ["Aligned by the mean electrostatic potential, HSE06's valence-band top lies 0.29 eV below r²SCAN's, and its conduction-band bottom 0.17 eV above r²SCAN's, whose gap is 1.67 eV with the supercell's settings. Unless it is said below, a deep level stays put while those edges move, so its depth changes by that edge's shift.", "The level (+1/−1) isn't settled, since if the localised hole comes out too deep, it comes out too near the valence band. The crossing (+1/−2) doesn't depend on that, and lies 0.50 eV above the valence-band top. At the level (−1/−2) the hole is localised on a single P (one with 3 Ga neighbours). Its energy is taken from the orbital that it empties, in the distorted cell with that orbital filled, since r²SCAN would spread it out, and moves with the valence-band top from r²SCAN to HSE06.", "At a charge of −2, its nearest P (at first 2.52 Å away) moves about 0.15 Å inwards, and its 3 nearest S (at first 2.54 Å away) move about 0.2 Å inwards. At a charge of +1, with one unpaired electron and 44% of the atoms' spin on one S, one S atom nearby moves 2.0 Å towards the site, and then has 1 P at 2.12 Å. At a charge of −1 the defect has the localised hole. 61% of its orbital is on one P. The P's 3 bonds to Ga, of 2.35 Å, lengthen by 0.05 Å. The P moves 0.31 Å relative to those neighbours.", "At a charge of +2 it or the atoms near it can rearrange, but the best such structure that was found misses being stable by 0.03 eV where it comes nearest: one S atom nearby moves 2.4 Å, into the empty site, and then has 1 S at 2.14 Å and 1 P at 2.18 Å.", "These energies put the crystal 39 meV per atom above its competing phases of other formulas, so it is taken as level with them, which narrows the chemical potentials' range or fixes them.", "At a charge of −1 the defect can capture an electron from the conduction-band bottom, which frees 0.98 eV. The atoms then move, by 3.0 amu^½ Å in mass-weighted distance, and give 0.55 eV to phonons, so the emission peaks at 0.43 eV. Of that relaxation, 0.14 eV is the correction for the cell's size, mostly for the ions' polarisation beyond it. The motion and its forces are only those within the cell. By the forces that set off that motion, the phonons' mean energy is 23 meV, and so the Huang–Rhys factor is 24. That makes the band 0.26 eV wide at half its height in the cold, and 0.41 eV at 300 K. The two states' parabolas cross 0.08 eV up, which is the classical barrier to capture without light. Any error in HSE06's gap passes into these energies. Stiff modes rule the phonons' mean energy, so the Huang–Rhys factor is a lower bound. In our tests in GaN, this method's emission peaks were 0.15 to 0.9 eV too low.", "With the Fermi level at the valence-band top, Ga on Cd's site and a distant vacancy of Ga together cost 2.3 eV less, so there this vacancy may turn into such a pair.", "These numbers aren't settled, and are only for information. Counted from the valence-band top, the runs put the level (+1/−1) at 0.17 eV.", "With the Fermi level less than 0.21 eV below the conduction-band bottom its energy is below zero, so it would form until it had pushed the Fermi level back.", "The size correction reaches 1.9 eV, so the energy at a charge of +4 is less sure. Only the nearest neighbours are listed, so longer bonds may be left out."]}, "run_times": {"this_property": ["Our DFT code, r²SCAN single point (4 atoms, 108 k-points): 5 s on 4 vCPUs (AMD EPYC).", "Our DFT code, HSE06 single point (4 atoms, 108 k-points): 11 s on 16 vCPUs (AMD EPYC).", "Our DFT code, r²SCAN single point with band energies (4 atoms, 256 k-points, bands at 4 k-points): 8 s on 4 vCPUs (AMD EPYC).", "Our DFT code, r²SCAN DFPT Γ-point phonons, permittivity and Born charges with their ground state (4 atoms, 196 k-points, 784-point k-mesh for the density and further k-points of its own for the field's response): 95 s on 4 vCPUs (AMD EPYC).", "pydefect, finite-size charge corrections, 36 runs: 2 to 4 s each on 4 vCPUs, summing to 81 s.", "Its runs, timed or not, include those on the perfect crystal, and any on an element, but not those behind its hull of competing phases."]}}